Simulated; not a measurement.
{"formula": "La2FePdGe4", "space_group": "Amm2", "property": "relaxed structure and formation energy", "method": {"name": "r²SCAN", "program": "dft", "known_error": "On magnetic metals in our tests, it missed measured formation enthalpies by 0.08 eV per atom and volumes by 2% on average. Its competing phases and elements may have used any of our builds. Put on one zero, their energies agreed within 0.13 meV per atom in nine of ten, but about one magnetic run in fifty ended in another state."}, "notes": ["A learned potential took the relaxation's first steps, and DFT finished it. No distortion of lower symmetry was looked for, except any that an order of spins or orbitals brings, so the crystal may be unstable against one.", "The hull is built from a list of measured and predicted phases of these elements, in the same method. Most of those were relaxed by a learned potential and then loosely by DFT, which in a few left the potential's cell as it was.", "In our tests the cohesive energies of 22 transition metals missed by 0.4 eV per atom on average, and a compound carries its elements' errors in proportion.", "The states at the Fermi level are averaged over about 0.1 eV.", "A label such as La1 counts that element's sites, in the structure's order.", "Our list of phases has no other structure of this formula, so none was compared.", "r²SCAN puts the magnetic metals Cr, Fe and Co too low in energy beside many of their compounds, so one that has been made can seem unstable, most of all where that element is among its competing phases. In our tests, the formation energies of CoSb, Co₂P, Zr₂Co, HfCo₂, FeGe, FeSi and Cr₃Si lay about 0.1 to 0.2 eV per atom above measured ones, but those of Pt's alloys with Cr or Fe (CrPt₃, FePt, FePt₃ and Fe₃Pt) lay about as far below.", "r²SCAN can give a metal moments that are too large, or that the real one lacks, and can choose the wrong order."], "values": {"formation_energy_eV_per_atom": -0.713, "energy_above_hull_meV_per_atom": 34, "cohesive_energy_eV_per_atom": 4.73, "band_gap_eV": 0.0, "states_at_fermi_level_per_eV_per_atom": 0.39, "unenhanced_sommerfeld_coefficient_mJ_per_K2_per_mol_of_atoms": 0.92, "density_g_per_cm3": 7.32, "volume_Å3_per_atom": 20.71, "magnetic_order": "antiferromagnetic", "kind_of_order_is_decided_in_this_method": true, "net_moment_μB_per_formula_unit": 0.0, "dimensions_of_bonding": 3, "is_polar": true, "nearest_neighbours_Å": {"Fe–Ge": 2.39, "Pd–Ge": 2.47, "La–Ge": 3.22}, "neighbours": {"La1": "10 Ge (6 at 3.32, 2 at 3.39 and 2 at 3.41 Å) and 4 Pd at 3.36 Å", "La2": "10 Ge at 3.22 to 3.32 Å and 4 Fe at 3.38 Å", "Fe": "5 Ge (1 at 2.39, 2 at 2.43 and 2 at 2.46 Å) and 4 La at 3.38 Å", "Pd": "5 Ge (1 at 2.47, 2 at 2.52 and 2 at 2.55 Å) and 4 La at 3.36 Å", "Ge1 and Ge4": "2 Fe at 2.43 to 2.46 Å, 2 Pd at 2.52 to 2.55 Å, 4 Ge at 3.11 Å and 4 La at 3.22 to 3.39 Å", "Ge2": "1 Fe at 2.39 Å, 2 Ge at 2.58 Å and 6 La (4 at 3.28 and 2 at 3.41 Å)", "Ge3": "1 Pd at 2.47 Å, 2 Ge at 2.58 Å and 6 La at 3.32 Å"}, "shortest_distances_of_other_pairs_Å": {"Fe–Pd": 3.88}, "lowest_mixture_of_other_formulas": [{"formula": "La2PdGe3", "space_group": "Fmmm", "share_of_atoms": 0.583, "formation_energy_eV_per_atom": -0.979, "structure_is_from": "Alexandria"}, {"formula": "La2PdGe6", "space_group": "Cmce", "share_of_atoms": 0.25, "formation_energy_eV_per_atom": -0.655, "structure_is_by_analogy": true}, {"formula": "Fe3Ge", "space_group": "Pm-3m", "share_of_atoms": 0.167, "formation_energy_eV_per_atom": -0.075, "structure_is_from": "the Materials Project"}], "energy_above_that_mixture_meV_per_atom": 34}, "structure": {"cell": {"a": 4.336, "b": 4.45, "c": 17.176}, "sites": [["La", "2a", 0, 0, 0], ["La", "2b", 0.5, 0, 0.2123], ["Fe", "2a", 0, 0, 0.7898], ["Pd", "2b", 0.5, 0, 0.4254], ["Ge", "2a", 0, 0, 0.3509], ["Ge", "2a", 0, 0, 0.6506], ["Ge", "2b", 0.5, 0, 0.569], ["Ge", "2b", 0.5, 0, 0.8535]], "relaxed_in": "r²SCAN", "before_relaxation": {"source": "a calculated one from the Open Quantum Materials Database", "space_group": "Amm2", "cell": {"a": 4.373, "b": 4.399, "c": 17.168}, "sites": [["La", "2a", 0, 0, 0], ["La", "2b", 0.5, 0, 0.2139], ["Fe", "2a", 0, 0, 0.7911], ["Pd", "2b", 0.5, 0, 0.427], ["Ge", "2a", 0, 0, 0.3505], ["Ge", "2a", 0, 0, 0.6545], ["Ge", "2b", 0.5, 0, 0.5715], ["Ge", "2b", 0.5, 0, 0.85]]}}, "notes_on_the_results": {"notes": ["The formation energy is relative to double hcp La, ferromagnetic bcc Fe, fcc Pd (ferromagnetic in r²SCAN, unlike the real metal; the moments lower that metal by about 10 meV per Pd atom) and diamond Ge."]}, "run_times": {"relaxation_and_ground_state": ["The learned potential PET-OMat, first guess at the structure, which DFT may not use (8 atoms): 8 s on 4 vCPUs (Intel Xeon).", "r²SCAN single point, 7 runs (8 atoms): from 13 s (196 k-points, light settings) to 27 s (240 k-points, spin-polarised, light settings) on 4 vCPUs (AMD EPYC), summing to 2.5 min.", "r²SCAN single point, 9 runs (spin-polarised): from 26 s (16 atoms, 98 k-points, light settings) to 2.4 min (16 atoms, 288 k-points) on 16 vCPUs, summing to 8.1 min.", "r²SCAN relaxation, 3 runs (spin-polarised): from 30 s (8 atoms, 280 k-points, 6 steps) to 1.8 min (32 atoms, 80 k-points, 4 steps) on 16 vCPUs, summing to 3.5 min.", "r²SCAN single point with band energies (16 atoms, 288 k-points, bands at 142 k-points, spin-polarised): 2.8 min on 16 vCPUs (Intel Xeon).", "Together these used 4.0 vCPU-hours."]}}